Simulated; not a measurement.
{"formula": "CsLu7Se11", "space_group": "Cmce", "property": "relaxed structure and ground state", "method": {"name": "r²SCAN", "program": "VASP 6.6.1", "in_general": "The crystal is relaxed with density functional theory in VASP, a plane-wave PAW code, using r²SCAN, a meta-GGA functional, with spin. DFT starts from a learned potential's guess (PET-MAD or PET-OMat) where that lies near the starting structure, and from the starting structure too where the guess goes far. A few collinear magnetic orders are tried wherever a moment survives, and the relaxation keeps the starting symmetry unless such an order lowers it. All this is at 0 K, for perfectly ordered crystals, without zero-point energy, spin–orbit coupling, a Hubbard U or long-range dispersion forces. VASP gives the energies, forces and stresses, and our own optimiser moves the atoms and the cell, with the stress corrected for the finite cutoff."}, "structure": {"cell": {"a": 15.968, "b": 13.916, "c": 19.604}, "sites": [["Cs", "8f", 0, 0.0863, 0.0958], ["Lu", "8c", 0.25, 0.25, 0], ["Lu", "8d", 0.3755, 0, 0], ["Lu", "8f", 0, 0.0946, 0.6749], ["Lu", "16g", 0.1269, 0.1742, 0.328], ["Lu", "16g", 0.2461, 0.0815, 0.8404], ["Se", "8e", 0.25, 0.2603, 0.25], ["Se", "8f", 0, 0.0754, 0.4104], ["Se", "8f", 0, 0.2392, 0.2473], ["Se", "16g", 0.1248, 0.163, 0.582], ["Se", "16g", 0.1278, 0.1709, 0.9169], ["Se", "16g", 0.1289, 0.0017, 0.7463], ["Se", "16g", 0.2455, 0.0857, 0.4173]], "relaxed_in": "r²SCAN", "starting_structure": "a measured one from the Crystallography Open Database", "before_relaxation": {"space_group": "Cmce", "cell": {"a": 15.849, "b": 13.858, "c": 19.509}, "sites": [["Cs", "8f", 0, 0.0869, 0.0931], ["Lu", "8c", 0.25, 0.25, 0], ["Lu", "8d", 0.3752, 0, 0], ["Lu", "8f", 0, 0.0953, 0.6754], ["Lu", "16g", 0.1266, 0.1742, 0.3281], ["Lu", "16g", 0.2456, 0.0816, 0.8405], ["Se", "8e", 0.25, 0.2606, 0.25], ["Se", "8f", 0, 0.0756, 0.4104], ["Se", "8f", 0, 0.237, 0.2459], ["Se", "16g", 0.1244, 0.1634, 0.5818], ["Se", "16g", 0.1264, 0.1703, 0.9175], ["Se", "16g", 0.1288, 0.0015, 0.7468], ["Se", "16g", 0.2468, 0.0861, 0.417]]}}, "values": {"volume_Å3_per_atom": 28.66, "density_g_per_cm3": 6.79, "formation_energy_eV_per_atom": -2.082, "cohesive_energy_eV_per_atom": 5.17, "band_gap_eV": 1.9, "least_direct_gap_eV": 2.0, "magnetic_order": "none"}, "measured": ["Measured at an unlisted temperature: a = 15.849 Å, b = 13.858 Å and c = 19.509 Å (Lin et al., Inorganic Chemistry, 2012; COD 4328907). The relaxed volume is 1.7% larger. In the measured cell, the relaxed fractional coordinates put every atom within 0.06 Å of its measured place."], "notes_on_the_results": {"notes": ["Relaxed CsLu₇Se₁₁: space group Cmce, 76 atoms in the primitive cell, 28.66 Å³ per atom, 6.79 g/cm³", "Neighbours: Cs has 11 Se at 3.65 to 4.22 Å. Lu1, Lu2, Lu3 and Lu4 have 6 Se at 2.71 to 2.93 Å [LuSe₆ octahedron, angles 83 to 98°]. Lu5 has 6 Se at 2.71 to 2.85 Å and 1 Lu at 3.55 Å [LuSe₆ octahedron, angles 85 to 97°]. Se1 has 4 Lu (2 at 2.76 and 2 at 2.83 Å). Se2 has 5 Lu (2 at 2.85, 1 at 2.90 and 2 at 2.93 Å). Se3 has 3 Lu (1 at 2.71 and 2 at 2.73 Å) and 1 Cs at 3.65 Å. Se4 and Se6 have 4 Lu at 2.78 to 2.86 Å and 1 Cs at 3.91 to 4.03 Å. Se5 has 3 Lu (1 at 2.71 and 2 at 2.77 Å) and 2 Cs at 4.13 and 4.22 Å. Se7 has 4 Lu at 2.78 to 2.86 Å and 1 Cs at 4.07 Å.", "Formation energy: −2.082 eV per atom, from bcc Cs (space group Im-3m), hcp Lu (space group P6_3/mmc, ferromagnetic in r²SCAN, unlike the real metal; the moments lower it by about 25 meV per atom) and trigonal Se (space group P3_121).", "Magnetism: no moments survive from a start with parallel spins.", "Band gap (r²SCAN): 1.90 eV, indirect, from Γ to the zone-boundary point k = (1, 0, 0). The least direct gap is 2.00 eV, at the zone-boundary point k = (1, 0, 0). Here k is in the reciprocal axes of the conventional cell."]}, "run_times": {"this_calculation": ["The learned potential PET-MAD, first guess at the structure, which DFT may not use (76 atoms): 16 s on 4 vCPUs (AMD EPYC).", "VASP, r²SCAN single point (76 atoms, 4 k-points, spin-polarised, light settings): 87 min on 16 vCPUs (AMD EPYC).", "VASP, r²SCAN single point (76 atoms, 16 k-points): 1.9 h on 32 vCPUs (AMD EPYC).", "The learned potential PET-OMat, finite-difference Hessian to precondition DFT's relaxation (76 atoms): 23 s on 4 vCPUs (AMD EPYC).", "VASP, r²SCAN relaxation (76 atoms, 4 k-points, 4 steps): 1.8 h on 32 vCPUs (AMD EPYC).", "VASP, r²SCAN single point with band energies (76 atoms, 8 k-points, bands at 20 k-points): 2.7 h on 32 vCPUs (AMD EPYC).", "Together these used 228 vCPU-hours."]}}